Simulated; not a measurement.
{"formula": "K2BaCeSe4", "space_group": "P2/m", "property": "spin–orbit splittings at the band edges", "method": {"name": "r²SCAN with spin–orbit coupling", "program": "dft", "known_error": "In our tests on 11 semiconductors with no atom heavier than tellurium, r²SCAN's split-off energies were typically 5% under the measured ones (in Carrier and Wei, arXiv:cond-mat/0403409), while its gaps are usually too narrow, and its spin splittings have had only one test against measurement (Sakano et al., arXiv:1205.3005)."}, "notes": ["The bands, and so the gap, were made self-consistent with spin–orbit coupling, with no atom moved.", "The crystal has an inversion, which with time reversal keeps every level twofold, so no band's spins are split.", "Coordinates of k are in the reciprocal axes of the conventional cell.", "The remaining notes are on the crystal's structure and ground state.", "r²SCAN leaves the 4f electron of trivalent Ce at the Fermi level, which can make an insulator a metal. A partly filled 4f shell has several states in r²SCAN, and a calculation can end in one that is up to 0.1 eV per atom above the lowest."], "caution": "The crystal's structure or ground state is in some doubt; see the notes after the results.", "values": {"r²SCAN_gap_without_the_coupling_eV": 0.81, "r²SCAN_gap_with_the_coupling_eV": 0.67, "valence_top_at": "zone-boundary point k = (0.5, 0, −0.5)", "conduction_bottom_at": "zone-boundary point k = (0, 0.5, 0.5)", "valence_spin_splitting_meV": 0, "valence_spin_splitting_coefficient_α_eV_Å": 0, "conduction_spin_splitting_meV": 0, "conduction_spin_splitting_coefficient_α_eV_Å": 0}, "structure": {"cell": {"a": 7.85, "b": 4.445, "c": 7.919, "beta": 108.81}, "sites": [["K", "1a", 0, 0, 0], ["K", "1e", 0.5, 0.5, 0], ["Ba", "1f", 0, 0.5, 0.5], ["Ce", "1g", 0.5, 0, 0.5], ["Se", "2m", 0.2771, 0, 0.7178], ["Se", "2n", 0.2887, 0.5, 0.2897]], "relaxed_in": "r²SCAN+rVV10", "starting_structure": "a calculated one from the Alexandria database"}, "ground_state": {"method": "r²SCAN+rVV10", "program": "dft", "energy_above_hull_meV_per_atom": 32, "magnetic_order": "none"}, "notes_on_the_results": {"notes": ["Without the coupling, neither edge is a threefold level that lies clear of the other bands, so no split-off energy is given.", "The remaining notes are on the crystal's structure and ground state.", "At its size, the gap in r²SCAN+rVV10 is typically 20 to 40% too narrow, by our tests, and can be under half the real one.", "Its Ce comes out tetravalent, with no moment, which is doubtful in a compound without N, O, F or Cl: in our tests Ce was trivalent in all 30 such compounds that had a gap and a measured structure, though most of their formulas ask for that. So the real crystal, if it exists, may have moments on Ce, and then a narrower gap or none, whatever the method's usual error."]}, "run_times": {"this_property": ["r²SCAN single point, 2 runs (8 atoms): 12 s (36 k-points) and 23 s (144 k-points) on 4 vCPUs (Intel Xeon).", "r²SCAN single point with band energies (8 atoms, 100 k-points, bands at 163 k-points): 16 s on 16 vCPUs (Intel Xeon).", "r²SCAN single point with band energies, 2 runs (8 atoms, 100 k-points): 27 s (bands at 33 k-points) and 28 s (bands at 22 k-points) on 4 vCPUs (Intel Xeon).", "r²SCAN+SOC single point with band energies (8 atoms, 54 k-points, with a search for the band edges over many further k-points): 17 s on 16 vCPUs (Intel Xeon).", "Together these used 15 vCPU-minutes."]}}